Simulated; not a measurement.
{"series": "A monolayer of NbOBr₂", "what_changes": "the strain along x (with y held)", "about": "These values are gathered from the members' own records, and the series may have further members that aren't given here. A pair of members is compared in the methods that have both. The methods disagree on it if two put it in opposite orders, each by more than any stated margin, and it's otherwise too close to tell if one is within that margin. Signs are counted likewise. A percentage is null where the mean size is within the margin. Agreement between methods doesn't show that they're right.", "quantities": [{"quantity": "the size of the polarisation along x, in pC/m", "methods_and_checks": ["Plane-wave PAW DFT in VASP, for free-standing layers with static nuclei, each in its method's own structure. Any values in HSE06 or the RPA are instead single points on the r²SCAN+rVV10 structures. Each layer's type of structure is assumed, and it may never have been made in that form. The layer has metal–oxygen chains along x, which halogens bridge along y, in a rectangular cell of 8 atoms. Its polar shift is the metals' along x, from midway between their oxygens. The pairing is the difference between the long and short metal–metal distances along y. The barrier is the top of the path over the polar form, with that form's lattice held. Polarisations, energies and gaps weren't checked against measurements. r²SCAN+rVV10's polar displacements are 21% off those measured in bulk crystals."], "members": [{"member": "−2% strain", "note": "In PBEsol and LDA it's unstable, and is left out.", "r²SCAN+rVV10": 0.0, "r²SCAN": 0.0}, {"member": "0% strain", "r²SCAN+rVV10": 130.0, "r²SCAN": 146.0, "PBEsol": 122.0, "HSE06": 127.0, "LDA": 0.0}, {"member": "+2% strain", "r²SCAN+rVV10": 188.0, "r²SCAN": 197.0, "PBEsol": 186.0, "LDA": 148.0, "HSE06": 184.0}, {"member": "+4% strain", "r²SCAN+rVV10": 226.0, "r²SCAN": 232.0, "PBEsol": 226.0, "LDA": 200.0, "HSE06": 221.0}], "agreement": {"margin": 2.0, "all methods": {"on_each_member's_sign": {"agree": 2, "disagree": 0, "too_close_to_tell": 2}, "on_each_pair's_order": {"agree": 6, "disagree": 0}}, "r²SCAN against r²SCAN+rVV10": {"on_each_member's_sign": {"agree": 3, "disagree": 0, "too_close_to_tell": 1}, "on_each_pair's_order": {"agree": 6, "disagree": 0}, "mean_difference": 7.75, "mean_absolute_difference_as_percent_of_the_mean_size": 5.7, "mean_absolute_difference_in_changes_between_members_as_percent_of_their_mean_size": 6.9}, "PBEsol against r²SCAN+rVV10": {"on_each_member's_sign": {"agree": 3, "disagree": 0}, "on_each_pair's_order": {"agree": 3, "disagree": 0}, "mean_difference": -3.33, "mean_absolute_difference_as_percent_of_the_mean_size": 1.8, "mean_absolute_difference_in_changes_between_members_as_percent_of_their_mean_size": 8.3}, "HSE06 against r²SCAN+rVV10": {"on_each_member's_sign": {"agree": 3, "disagree": 0}, "on_each_pair's_order": {"agree": 3, "disagree": 0}, "mean_difference": -4.0, "mean_absolute_difference_as_percent_of_the_mean_size": 2.2, "mean_absolute_difference_in_changes_between_members_as_percent_of_their_mean_size": 2.1}, "LDA against r²SCAN+rVV10": {"on_each_member's_sign": {"agree": 2, "disagree": 0, "too_close_to_tell": 1}, "on_each_pair's_order": {"agree": 3, "disagree": 0}, "mean_difference": -65.3, "mean_absolute_difference_as_percent_of_the_mean_size": 36.0, "mean_absolute_difference_in_changes_between_members_as_percent_of_their_mean_size": 108.3}}}, {"quantity": "the energy with no polar shift over the polar form's, on that form's lattice, in meV per cell", "methods_and_checks": ["Plane-wave PAW DFT in VASP, for free-standing layers with static nuclei, each in its method's own structure. Any values in HSE06 or the RPA are instead single points on the r²SCAN+rVV10 structures. Each layer's type of structure is assumed, and it may never have been made in that form. The layer has metal–oxygen chains along x, which halogens bridge along y, in a rectangular cell of 8 atoms. Its polar shift is the metals' along x, from midway between their oxygens. The pairing is the difference between the long and short metal–metal distances along y. The barrier is the top of the path over the polar form, with that form's lattice held. Polarisations, energies and gaps weren't checked against measurements. r²SCAN+rVV10's polar displacements are 21% off those measured in bulk crystals."], "members": [{"member": "−2% strain", "note": "In PBEsol and LDA it's unstable, and is left out.", "r²SCAN+rVV10": 0.0, "r²SCAN": 0.01}, {"member": "0% strain", "r²SCAN+rVV10": 29.09, "r²SCAN": 48.17, "PBEsol": 19.56, "LDA": 0.0, "HSE06": 66.21}, {"member": "+2% strain", "r²SCAN+rVV10": 147.03, "r²SCAN": 187.39, "PBEsol": 122.78, "LDA": 43.54, "HSE06": 230.76}, {"member": "+4% strain", "r²SCAN+rVV10": 351.44, "r²SCAN": 412.8, "PBEsol": 310.82, "LDA": 173.8, "HSE06": 481.74}], "agreement": {"margin": 0.5, "all methods": {"on_each_member's_sign": {"agree": 2, "disagree": 0, "too_close_to_tell": 2}, "on_each_pair's_order": {"agree": 6, "disagree": 0}}, "r²SCAN against r²SCAN+rVV10": {"on_each_member's_sign": {"agree": 3, "disagree": 0, "too_close_to_tell": 1}, "on_each_pair's_order": {"agree": 6, "disagree": 0}, "mean_difference": 30.2, "mean_absolute_difference_as_percent_of_the_mean_size": 22.9, "mean_absolute_difference_in_changes_between_members_as_percent_of_their_mean_size": 17.5}, "PBEsol against r²SCAN+rVV10": {"on_each_member's_sign": {"agree": 3, "disagree": 0}, "on_each_pair's_order": {"agree": 3, "disagree": 0}, "mean_difference": -24.8, "mean_absolute_difference_as_percent_of_the_mean_size": 14.1, "mean_absolute_difference_in_changes_between_members_as_percent_of_their_mean_size": 9.6}, "LDA against r²SCAN+rVV10": {"on_each_member's_sign": {"agree": 2, "disagree": 0, "too_close_to_tell": 1}, "on_each_pair's_order": {"agree": 3, "disagree": 0}, "mean_difference": -103.0, "mean_absolute_difference_as_percent_of_the_mean_size": 58.8, "mean_absolute_difference_in_changes_between_members_as_percent_of_their_mean_size": 46.1}, "HSE06 against r²SCAN+rVV10": {"on_each_member's_sign": {"agree": 3, "disagree": 0}, "on_each_pair's_order": {"agree": 3, "disagree": 0}, "mean_difference": 83.7, "mean_absolute_difference_as_percent_of_the_mean_size": 47.6, "mean_absolute_difference_in_changes_between_members_as_percent_of_their_mean_size": 28.9}}}, {"quantity": "the polar shift along x, in Å", "methods_and_checks": ["Plane-wave PAW DFT in VASP, for free-standing layers with static nuclei, each in its method's own structure. Any values in HSE06 or the RPA are instead single points on the r²SCAN+rVV10 structures. Each layer's type of structure is assumed, and it may never have been made in that form. The layer has metal–oxygen chains along x, which halogens bridge along y, in a rectangular cell of 8 atoms. Its polar shift is the metals' along x, from midway between their oxygens. The pairing is the difference between the long and short metal–metal distances along y. The barrier is the top of the path over the polar form, with that form's lattice held. Polarisations, energies and gaps weren't checked against measurements. r²SCAN+rVV10's polar displacements are 21% off those measured in bulk crystals."], "members": [{"member": "−2% strain", "note": "In PBEsol and LDA it's unstable, and is left out.", "r²SCAN+rVV10": 0.001, "r²SCAN": 0.016}, {"member": "0% strain", "r²SCAN+rVV10": 0.112, "r²SCAN": 0.129, "PBEsol": 0.101, "LDA": 0.005}, {"member": "+2% strain", "r²SCAN+rVV10": 0.179, "r²SCAN": 0.193, "PBEsol": 0.17, "LDA": 0.125}, {"member": "+4% strain", "r²SCAN+rVV10": 0.235, "r²SCAN": 0.249, "PBEsol": 0.227, "LDA": 0.188}], "agreement": {"margin": 0.01, "all methods": {"on_each_member's_sign": {"agree": 2, "disagree": 0, "too_close_to_tell": 2}, "on_each_pair's_order": {"agree": 6, "disagree": 0}}, "r²SCAN against r²SCAN+rVV10": {"on_each_member's_sign": {"agree": 3, "disagree": 0, "too_close_to_tell": 1}, "on_each_pair's_order": {"agree": 6, "disagree": 0}, "mean_difference": 0.015, "mean_absolute_difference_as_percent_of_the_mean_size": 11.4, "mean_absolute_difference_in_changes_between_members_as_percent_of_their_mean_size": 1.3}, "PBEsol against r²SCAN+rVV10": {"on_each_member's_sign": {"agree": 3, "disagree": 0}, "on_each_pair's_order": {"agree": 3, "disagree": 0}, "mean_difference": -0.00933, "mean_absolute_difference_as_percent_of_the_mean_size": 5.3, "mean_absolute_difference_in_changes_between_members_as_percent_of_their_mean_size": 2.4}, "LDA against r²SCAN+rVV10": {"on_each_member's_sign": {"agree": 2, "disagree": 0, "too_close_to_tell": 1}, "on_each_pair's_order": {"agree": 3, "disagree": 0}, "mean_difference": -0.0693, "mean_absolute_difference_as_percent_of_the_mean_size": 39.5, "mean_absolute_difference_in_changes_between_members_as_percent_of_their_mean_size": 48.8}}}, {"quantity": "the gap, in eV", "methods_and_checks": ["Plane-wave PAW DFT in VASP, for free-standing layers with static nuclei, each in its method's own structure. Any values in HSE06 or the RPA are instead single points on the r²SCAN+rVV10 structures. Each layer's type of structure is assumed, and it may never have been made in that form. The layer has metal–oxygen chains along x, which halogens bridge along y, in a rectangular cell of 8 atoms. Its polar shift is the metals' along x, from midway between their oxygens. The pairing is the difference between the long and short metal–metal distances along y. The barrier is the top of the path over the polar form, with that form's lattice held. Polarisations, energies and gaps weren't checked against measurements. r²SCAN+rVV10's polar displacements are 21% off those measured in bulk crystals."], "members": [{"member": "−2% strain", "note": "In PBEsol and LDA it's unstable, and is left out.", "r²SCAN+rVV10": 1.046, "r²SCAN": 0.998, "HSE06": 1.756}, {"member": "0% strain", "r²SCAN+rVV10": 1.096, "r²SCAN": 1.121, "PBEsol": 0.8, "PBEsol with spin–orbit coupling": 0.795, "LDA": 0.678, "HSE06": 1.822}, {"member": "+2% strain", "r²SCAN+rVV10": 1.258, "r²SCAN": 1.286, "PBEsol": 0.96, "PBEsol with spin–orbit coupling": 0.955, "LDA": 0.83, "HSE06": 2.001}, {"member": "+4% strain", "r²SCAN+rVV10": 1.422, "r²SCAN": 1.448, "PBEsol": 1.126, "PBEsol with spin–orbit coupling": 1.12, "LDA": 0.998, "HSE06": 2.178}], "agreement": {"margin": 0.02, "all methods": {"on_each_member's_sign": {"agree": 4, "disagree": 0}, "on_each_pair's_order": {"agree": 6, "disagree": 0}}, "r²SCAN against r²SCAN+rVV10": {"on_each_member's_sign": {"agree": 4, "disagree": 0}, "on_each_pair's_order": {"agree": 6, "disagree": 0}, "mean_difference": 0.00775, "mean_absolute_difference_as_percent_of_the_mean_size": 2.6, "mean_absolute_difference_in_changes_between_members_as_percent_of_their_mean_size": 17.8}, "HSE06 against r²SCAN+rVV10": {"on_each_member's_sign": {"agree": 4, "disagree": 0}, "on_each_pair's_order": {"agree": 6, "disagree": 0}, "mean_difference": 0.734, "mean_absolute_difference_as_percent_of_the_mean_size": 60.9, "mean_absolute_difference_in_changes_between_members_as_percent_of_their_mean_size": 12.0}, "PBEsol against r²SCAN+rVV10": {"on_each_member's_sign": {"agree": 3, "disagree": 0}, "on_each_pair's_order": {"agree": 3, "disagree": 0}, "mean_difference": -0.297, "mean_absolute_difference_as_percent_of_the_mean_size": 23.6, "mean_absolute_difference_in_changes_between_members_as_percent_of_their_mean_size": 0.6}, "PBEsol with spin–orbit coupling against r²SCAN+rVV10": {"on_each_member's_sign": {"agree": 3, "disagree": 0}, "on_each_pair's_order": {"agree": 3, "disagree": 0}, "mean_difference": -0.302, "mean_absolute_difference_as_percent_of_the_mean_size": 24.0, "mean_absolute_difference_in_changes_between_members_as_percent_of_their_mean_size": 0.6}, "LDA against r²SCAN+rVV10": {"on_each_member's_sign": {"agree": 3, "disagree": 0}, "on_each_pair's_order": {"agree": 3, "disagree": 0}, "mean_difference": -0.423, "mean_absolute_difference_as_percent_of_the_mean_size": 33.6, "mean_absolute_difference_in_changes_between_members_as_percent_of_their_mean_size": 3.1}}}, {"quantity": "the barrier to uniform reversal with the lattice held, in meV per cell", "methods_and_checks": ["Plane-wave PAW DFT in VASP, for free-standing layers with static nuclei, each in its method's own structure. Any values in HSE06 or the RPA are instead single points on the r²SCAN+rVV10 structures. Each layer's type of structure is assumed, and it may never have been made in that form. The layer has metal–oxygen chains along x, which halogens bridge along y, in a rectangular cell of 8 atoms. Its polar shift is the metals' along x, from midway between their oxygens. The pairing is the difference between the long and short metal–metal distances along y. The barrier is the top of the path over the polar form, with that form's lattice held. Polarisations, energies and gaps weren't checked against measurements. r²SCAN+rVV10's polar displacements are 21% off those measured in bulk crystals."], "members": [{"member": "0% strain", "r²SCAN+rVV10": 16.34, "r²SCAN": 26.0, "PBEsol": 11.22, "HSE06": 35.95}, {"member": "+2% strain", "r²SCAN+rVV10": 76.07, "r²SCAN": 96.12, "PBEsol": 63.85, "LDA": 23.53, "HSE06": 118.19}, {"member": "+4% strain", "r²SCAN+rVV10": 178.26, "r²SCAN": 208.48, "PBEsol": 158.22, "LDA": 89.58, "HSE06": 241.99}], "agreement": {"margin": 0.5, "all methods": {"on_each_member's_sign": {"agree": 3, "disagree": 0}, "on_each_pair's_order": {"agree": 3, "disagree": 0}}, "r²SCAN against r²SCAN+rVV10": {"on_each_member's_sign": {"agree": 3, "disagree": 0}, "on_each_pair's_order": {"agree": 3, "disagree": 0}, "mean_difference": 20.0, "mean_absolute_difference_as_percent_of_the_mean_size": 22.1, "mean_absolute_difference_in_changes_between_members_as_percent_of_their_mean_size": 12.7}, "PBEsol against r²SCAN+rVV10": {"on_each_member's_sign": {"agree": 3, "disagree": 0}, "on_each_pair's_order": {"agree": 3, "disagree": 0}, "mean_difference": -12.5, "mean_absolute_difference_as_percent_of_the_mean_size": 13.8, "mean_absolute_difference_in_changes_between_members_as_percent_of_their_mean_size": 9.2}, "HSE06 against r²SCAN+rVV10": {"on_each_member's_sign": {"agree": 3, "disagree": 0}, "on_each_pair's_order": {"agree": 3, "disagree": 0}, "mean_difference": 41.8, "mean_absolute_difference_as_percent_of_the_mean_size": 46.4, "mean_absolute_difference_in_changes_between_members_as_percent_of_their_mean_size": 27.2}, "LDA against r²SCAN+rVV10": {"on_each_member's_sign": {"agree": 2, "disagree": 0}, "on_each_pair's_order": {"agree": 1, "disagree": 0}, "mean_difference": -70.6, "mean_absolute_difference_as_percent_of_the_mean_size": 55.5, "mean_absolute_difference_in_changes_between_members_as_percent_of_their_mean_size": 35.4}}}]}